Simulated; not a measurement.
{"formula": "La6Ga2N", "space_group": "C2/m", "property": "electric field gradients and quadrupole couplings", "method": {"name": "r²SCAN", "program": "dft", "known_error": "In our tests on 74 crystals, 83 quadrupole couplings of various elements lay typically 10% from the measured ones, and within 25% four times in five, though small ones can be far off."}, "notes": ["The gradients are for atoms at rest. Vzz is the tensor's principal value of largest size. A coupling is the size of eQVzz/h, for the isotope's tabulated quadrupole moment Q (Stone, IAEA, INDC(NDS)-0833, 2021). A site's number counts its element's sites in the structure's order."], "caution": "Some of these results are doubtful; see the notes after them.", "structure": {"cell": {"a": 12.353, "b": 7.15, "c": 7.134, "beta": 125.19}, "sites": [["La", "4i", 0.2444, 0, 0.2927], ["La", "8j", 0.0261, 0.2459, 0.7813], ["Ga", "4i", 0.2503, 0, 0.7535], ["N", "2a", 0, 0, 0]], "relaxed_in": "r²SCAN", "starting_structure": "a calculated one from the Alexandria database"}, "values": {"sites": {"La1": {"Vzz_1e21_V_per_m2": -10.4, "asymmetry": 0.5, "isotope": "139La", "quadrupole_coupling_size_MHz": 51.9, "highest_NQR_line_MHz": 10.8}, "La2": {"Vzz_1e21_V_per_m2": -9.71, "asymmetry": 0.08, "isotope": "139La", "quadrupole_coupling_size_MHz": 48.4, "highest_NQR_line_MHz": 10.4}, "Ga": {"Vzz_1e21_V_per_m2": 0.65, "asymmetry": 0.77, "Vzz_axis": "towards a neighbouring La", "isotope": "69Ga", "quadrupole_coupling_size_MHz": 2.67, "highest_NQR_line_MHz": 1.46}, "N": {"Vzz_1e21_V_per_m2": 0.11, "asymmetry": 0.87, "isotope": "14N", "quadrupole_coupling_size_MHz": 0.053, "highest_NQR_line_MHz": 0.051}}}, "ground_state": {"method": "r²SCAN", "program": "dft", "energy_above_hull_meV_per_atom": 101, "magnetic_order": "none"}, "notes_on_the_results": {"notes": ["By Löwdin's projections, Ga's p orbital along the axis of Vzz holds 0.79 electrons, and the two across it 0.82 each on average. These counts move charge from anions to cations, so they compare only between sites with like neighbours, and to about 0.03 electron. In our tests an imbalance of under 0.2 electron followed the gradient poorly.", "At La1, La2 and N, a coarser mesh of k-points may change the gradient by up to a quarter, or by 0.04 × 10²¹ V/m² where it is small.", "Where the asymmetry is near 1, Vzz's sign and axis say little."]}, "run_times": {"this_property": ["r²SCAN single point with electric field gradients, 2 runs (9 atoms): 30 s (9×9×9 k-mesh) and 73 s (1,536 k-points) on 16 vCPUs (Intel Xeon).", "r²SCAN single point (9 atoms, 7×7×7 k-mesh): 8 s on 16 vCPUs (AMD EPYC).", "Together these used 30 vCPU-minutes."]}}